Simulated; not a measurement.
{"material": "amorphous Zr₅₄Cu₂₈Al₁₈", "nominal_atomic_percent": {"Al": 18.0, "Cu": 28.0, "Zr": 54.0}, "how_its_cells_were_made": "The learned potential PET-MAD-S 1.6 cooled 6 melts of about 100 atoms (starting temperature 2100 to 2300 K) at 24 to 26 K/ps, with its pressure corrected to DFT's, to 45% of their starting temperature, and then to 300 K in a few ps. VASP, in r²SCAN at one k-point, without spin, then relaxed each glass's atoms and volume at 0 K. So fast a quench leaves more disorder than a real glass has, and the composition may really crystallise or unmix.", "cell": "Number 5 of 6. One cell's values scatter about the glass's.", "atoms_in_the_cell": {"Al": 18, "Cu": 28, "Zr": 54}, "structure": {"method": "A learned potential's quench, relaxed in r²SCAN by VASP.", "cubic_cell_side_angstrom": 12.329, "positions_angstrom": {"Al": [[11.27, 2.33, 0.49], [5.06, 0.69, 8.63], [2.24, 11.08, 4.15], [5.35, 6.66, 2.09], [7.59, 5.61, 0.06], [11.4, 1.38, 4.93], [9.51, 9.48, 10.79], [2.0, 9.68, 7.72], [5.76, 11.24, 1.17], [9.62, 7.88, 0.83], [7.07, 0.95, 11.96], [5.76, 9.75, 5.71], [4.78, 2.35, 4.73], [2.74, 3.26, 3.11], [0.02, 7.55, 7.79], [10.16, 3.51, 6.03], [0.57, 3.61, 7.38], [3.04, 4.42, 5.66]], "Cu": [[10.33, 11.27, 5.14], [7.3, 9.8, 7.99], [8.34, 11.17, 3.79], [11.08, 9.21, 6.44], [6.29, 1.75, 6.56], [6.29, 4.41, 1.73], [3.95, 2.3, 7.04], [4.69, 5.24, 9.28], [7.54, 0.66, 2.2], [1.85, 7.88, 9.44], [1.07, 5.9, 6.24], [3.38, 0.8, 3.52], [3.8, 4.6, 1.3], [7.23, 8.35, 9.89], [7.95, 3.28, 10.66], [12.24, 11.12, 3.48], [1.05, 7.12, 0.5], [5.94, 2.99, 8.88], [4.88, 4.55, 3.67], [3.51, 7.79, 0.66], [5.17, 5.97, 12.07], [6.61, 11.75, 7.02], [8.17, 3.33, 7.45], [10.16, 2.64, 10.53], [1.12, 5.53, 8.84], [9.05, 7.0, 10.9], [3.44, 9.07, 5.74], [4.49, 9.96, 11.83]], "Zr": [[10.18, 0.34, 2.44], [6.67, 8.43, 0.17], [6.22, 7.47, 7.55], [11.55, 10.29, 0.55], [1.89, 0.24, 8.64], [4.59, 10.15, 8.75], [12.03, 10.28, 9.36], [2.52, 5.49, 11.21], [4.52, 7.69, 10.26], [5.35, 3.39, 11.44], [2.91, 11.59, 1.33], [10.41, 9.13, 3.33], [10.75, 6.39, 5.47], [8.54, 10.7, 0.94], [7.31, 5.48, 9.46], [4.22, 0.28, 11.21], [0.94, 8.4, 5.01], [9.59, 11.1, 8.06], [8.25, 5.88, 6.23], [3.27, 6.88, 7.41], [5.7, 4.48, 6.72], [1.84, 1.62, 5.63], [10.49, 4.91, 8.65], [9.49, 7.83, 8.3], [0.25, 3.45, 10.36], [2.56, 6.35, 3.25], [11.65, 6.59, 2.59], [11.83, 7.34, 10.7], [1.28, 9.16, 2.18], [10.42, 5.06, 12.17], [7.45, 3.23, 4.06], [3.81, 11.82, 6.36], [11.1, 1.41, 8.09], [7.11, 8.86, 3.12], [6.97, 10.92, 10.49], [1.95, 9.69, 11.27], [8.46, 6.05, 2.87], [2.54, 2.46, 0.02], [0.28, 11.45, 6.3], [0.4, 4.09, 4.45], [7.95, 1.15, 8.98], [9.86, 0.08, 11.15], [5.09, 1.87, 1.72], [0.76, 1.22, 2.58], [0.77, 4.46, 1.35], [8.52, 9.1, 5.69], [4.26, 9.29, 3.0], [8.7, 0.92, 5.83], [0.72, 0.32, 11.52], [5.38, 6.9, 4.87], [8.43, 2.99, 0.98], [5.86, 12.07, 4.02], [3.04, 3.11, 9.25], [10.36, 3.51, 3.12]]}}, "density": {"method": "The volume that VASP's r²SCAN gave after the learned potential's quench.", "known_error": "Against 31 measured amorphous metals it was 3% high on average, and its root-mean-square error in a change was 9%.", "g_per_cm3": 6.37}, "resistivity": {"method": "Calculated by the Kubo–Greenwood formula, in r²SCAN without spin, by our plane-wave PAW DFT code, at 500 eV on a shifted 3×3×3 mesh. The formula's delta function is broadened to a half-width of 0.1 eV at 1/e of its height. The conductivity is averaged over the axes. The structure is VASP's relaxed one, with no thermal motion, so the temperature enters only by the Fermi function. Spin–orbit coupling, localisation beyond the cell, and a real sample's impurities, voids and surfaces are left out.", "known_error": "It narrowly missed our bar on 93 measured amorphous metals with under 40% of Mn, Fe and Co. It was about 10% low on average, and the root-mean-square error of the logarithm was 26% (32% among films), against 53% for one constant. By a split made afterwards, the 71 that are based on transition metals give 21% against 28%, with 83% of clearly different pairs in the right order, where our bar is 85%. All ten that measure over 300 µΩ cm came out at 0.4 to 0.7 of that. Only one of the 93 held nitrogen, and none was a boride or phosphide of an early transition metal.", "cautions": ["Some of these results are doubtful; see the notes after them."], "at_300_k_microohm_cm": 180.0, "at_other_broadenings_microohm_cm": {"0.05 eV": 189.0, "0.2 eV": 173.0, "0.4 eV": 169.0}, "notes_on_the_results": {"cautions": ["In this cell, the program found no broadening at which the conductivity is level at 300 K.", "Among the checked alloys that were calculated at 100 to 200 µΩ cm, one constant did as well as this method (22%), so a small difference from another such alloy may not be real."]}}, "density_of_states": {"method": "Our sums over the same levels, in r²SCAN without spin, by our plane-wave PAW DFT code, each broadened by exp(−x²/s²) with s = 0.15 eV, and counting both spins.", "known_error": "It wasn't checked against measurements. A measured Sommerfeld coefficient is larger than the bare one, by the electrons' coupling to vibrations and spins.", "at_the_fermi_level_per_ev_and_atom": 0.8}, "run_times": ["r²SCAN ground state and Kubo–Greenwood sums in our DFT code (100 atoms): 325 s on 16 vCPUs (AMD EPYC)."]}